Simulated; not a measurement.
{"formula": "C20H34N2NiO10", "space_group": "P-1", "property": "refractive index and optical absorption", "method": {"name": "r²SCAN+rVV10 by independent particles, moved to HSE06's gap, without excitons, local fields, phonons or spin–orbit coupling", "program": "dft", "known_error": "We have no test on magnets, and in our tests on 54 other crystals with direct gaps over 1.2 eV, it missed the refractive index measured below the gap by 3% on average."}, "notes": ["In a magnet one shift for all transitions is crude, and those within an ion's own shell, which colour many such crystals, are missing.", "The onsets share the error of HSE06's gap. In our tests on 44 magnetic insulators of 3d metals, HSE06 missed the measured gap, mostly an edge of absorption, by 0.7 eV on average, and was usually too wide.", "Coordinates of k are in the reciprocal axes of the conventional cell.", "The remaining notes are on the crystal's structure and ground state.", "Without a U, the gap in r²SCAN+rVV10 of a compound with moments on an open d shell can be several times too narrow.", "r²SCAN+rVV10 can choose the wrong magnetic order, or give one to a crystal that really has none."], "caution": "Some of these results are doubtful; see the notes after them.", "structure": {"cell": {"a": 7.779, "b": 8.413, "c": 9.12, "alpha": 89.79, "beta": 73.07, "gamma": 66.79}, "sites": [["N", "2i", 0.1279, 0.8441, 0.1511], ["H", "2i", 0, 0.757, 0.3581], ["H", "2i", 0.0515, 0.6049, 0.9801], ["H", "2i", 0.0905, 0.3186, 0.2545], ["H", "2i", 0.1085, 0.0169, 0.656], ["H", "2i", 0.1594, 0.3054, 0.815], ["H", "2i", 0.153, 0.0638, 0.2291], ["H", "2i", 0.1567, 0.8837, 0.4461], ["H", "2i", 0.261, 0.5118, 0.5974], ["H", "2i", 0.2613, 0.7551, 0.7609], ["H", "2i", 0.2638, 0.5671, 0.1455], ["H", "2i", 0.3016, 0.5105, 0.8614], ["H", "2i", 0.3371, 0.1277, 0.6786], ["H", "2i", 0.3586, 0.9598, 0.8582], ["H", "2i", 0.3519, 0.9507, 0.3862], ["H", "2i", 0.376, 0.9008, 0.1124], ["H", "2i", 0.4018, 0.6624, 0.0158], ["H", "2i", 0.4525, 0.6624, 0.4231], ["Ni", "1a", 0, 0, 0], ["C", "2i", 0.0443, 0.1469, 0.7201], ["C", "2i", 0.0498, 0.3976, 0.3627], ["C", "2i", 0.1471, 0.5058, 0.5549], ["C", "2i", 0.1853, 0.6272, 0.9367], ["C", "2i", 0.1987, 0.4015, 0.4171], ["C", "2i", 0.2001, 0.1695, 0.7753], ["C", "2i", 0.2414, 0.9237, 0.2066], ["C", "2i", 0.2545, 0.6665, 0.0666], ["C", "2i", 0.291, 0.8645, 0.3514], ["C", "2i", 0.4102, 0.2911, 0.3276], ["O", "2i", 0.1393, 0.7713, 0.849], ["O", "2i", 0.2315, 0.0689, 0.8992], ["O", "2i", 0.4262, 0.6877, 0.3253], ["O", "2i", 0.4431, 0.2012, 0.2045], ["O", "2i", 0.4562, 0.7072, 0.6197]], "relaxed_in": "r²SCAN+rVV10", "starting_structure": "a measured one from the Crystallography Open Database"}, "values": {"refractive_index_at_long_wavelengths": 1.65, "electronic_permittivity": 2.74, "refractive_index_at_589_nm": 1.68, "refractive_index_at_589_nm_by_polarisation": {"at 29° from b": 1.58, "at 36° from c": 1.7, "at 55° from a": 1.74}, "birefringence_at_long_wavelengths": 0.139, "birefringence_at_589_nm": 0.155, "abbe_number": 43, "onset_of_direct_absorption_at_1_per_μm_eV": 4.6, "onset_above_band_gap_eV": 0.73, "onset_of_direct_absorption_at_10_per_μm_eV": 5.64, "direct_absorption_at_589_nm_per_μm": 0, "efficiency_of_an_ideal_solar_cell_0.5_μm_thick_by_direct_absorption_percent": 0.0}, "ground_state": {"method": "r²SCAN+rVV10", "program": "dft", "energy_above_hull_meV_per_atom": 156, "magnetic_order": "ferromagnetic", "kind_of_order_is_decided_in_this_method": false}, "notes_on_the_results": {"notes": ["Every transition is moved up by 1.48 eV, which makes the least direct gap 3.89 eV, as in HSE06. That is also its band gap, to within 0.02 eV.", "The transition across r²SCAN+rVV10's least direct gap, at the zone-boundary point k = (0.5, 0, 0.5), is forbidden or nearly so: its Kane energy 2|p|²/m is under 0.01 eV. The first transition at that point whose mean Kane energy is 1 eV or more lies 1.85 eV higher.", "Direct absorption that is under 1 per μm, but can still matter in a thick piece, begins at the least direct gap of 3.89 eV.", "Some polarisation reaches 1 per μm at 4.58 eV, but from 4.70 to 5.11 eV none does, and only at 5.15 eV do they all. The first polarisation lies at 60° from a and the last at 19° from a, 79° apart. In between, the strongest absorption falls back to 0.00 per μm, at 4.95 eV.", "Up to 11 eV, the mean ε₂, smoothed by 0.1 eV, has peaks of 3.0 at 5.8 eV, 1.4 at 6.2 eV, 2.6 at 7.0 eV and 1.2 at 8.3 eV.", "A weaker band lies below the main absorption, and the onset at 1 per μm may be either's.", "The remaining notes are on the crystal's structure and ground state.", "The magnetic order is undecided, since the lowest states are too close to rank with confidence. The spins lie 7.8 Å or more apart and hardly couple, so they would be paramagnetic at all but the lowest temperatures."]}, "run_times": {"this_property": ["HSE06 single point with band energies (67 atoms, 18 k-points, bands at 6 k-points, spin-polarised): 46 s on 32 vCPUs (AMD EPYC).", "r²SCAN+rVV10 single point with independent-particle optics (67 atoms, 80 k-points, 248 bands, k·p interpolation between the k-points, spin-polarised): 4.2 min on 16 vCPUs (AMD EPYC).", "r²SCAN+rVV10 single point with independent-particle optics (67 atoms, 80 k-points, 1 k-point for the optics, 88 empty bands, spin-polarised): 3.1 min on 16 vCPUs (Intel Xeon).", "Together these used 2.4 vCPU-hours."]}}